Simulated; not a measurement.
{"formula": "NaAlUO5", "space_group": "C2/c", "property": "band gap", "method": {"name": "HSE06, without phonons or spin–orbit coupling, but for the values that name the coupling", "program": "dft", "known_error": "In our three tests on gaps that end in an empty f level, HSE06 without spin–orbit coupling lay 0 to 1.1 eV above the measured optical gap."}, "notes": ["HSE06's band edges were sought on its k-mesh, at points where the ground state's bands lie at or near their edges, and where its own levels pointed to a narrower gap. So a place that symmetry doesn't fix is usually taken from those bands, and is only rough.", "The change that spin–orbit coupling makes to the gap is from HSE06 made self-consistent with it.", "Coordinates of k are in the reciprocal axes of the conventional cell."], "values": {"band_gap_eV": 3.9, "gap_type": "indirect, but nearly direct", "valence_top_at": "near k = (0.4, 0, −0.67)", "conduction_bottom_at": "zone-boundary point k = (0.5, 0.5, 0)", "least_direct_gap_eV": 3.92, "least_direct_gap_at": "near k = (0.37, 0, 0.13)", "band_gap_with_spin_orbit_eV": 3.51, "least_direct_gap_with_spin_orbit_eV": 3.52}, "structure": {"cell": {"a": 6.983, "b": 9.152, "c": 7.847, "beta": 115.26}, "sites": [["Na", "4e", 0, 0.3373, 0.25], ["Al", "4e", 0, 0.6852, 0.25], ["U", "4a", 0, 0, 0], ["O", "4e", 0, 0.0843, 0.25], ["O", "8f", 0.1038, 0.2013, 0.6277], ["O", "8f", 0.1905, 0.4352, 0.907]], "relaxed_in": "r²SCAN", "starting_structure": "a calculated one from the Alexandria database"}, "ground_state": {"method": "r²SCAN", "program": "dft", "energy_above_hull_meV_per_atom": 70, "band_gap_eV": 2.29, "band_gap_with_spin_orbit_eV": 1.95, "magnetic_order": "none"}, "run_times": {"this_property": ["HSE06 single point with band energies, 2 runs (16 atoms): 50 s (3×3×3 k-mesh, bands at 4 k-points) and 3.6 min (45 k-points, bands at 8 k-points) on 16 vCPUs (Intel Xeon).", "HSE06+SOC single point with band energies (16 atoms, 3×3×3 k-mesh, bands at 4 k-points): 7.9 min on 16 vCPUs (Intel Xeon).", "Together these used 3.3 vCPU-hours."]}}